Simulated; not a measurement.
{"formula": "BaFeRhAs2", "space_group": "I-4m2", "property": "orbital make-up of the electronic states", "method": {"name": "r²SCAN, with Löwdin's projections of the states", "program": "our DFT code", "known_error": "In our tests on 61 crystals, our DFT code and VASP agreed within 0.05 eV on a centre and 1 point on a share nine times in ten, but another choice of orbitals often changes a share by 10 to 60% of itself, and typically moves a centre by 0.1 eV, or by 0.3 for an early metal's d and 0.7 for a metal's p."}, "notes": ["Our DFT code projects the states on free atoms' orbitals, made orthogonal by Löwdin's method, and our own script averages over energy, so counts and shares are approximate.", "A shell's centre is the mean energy of the middle 80% of its filled states, over all its element's atoms, and its marks are the means around their 10% and 90% points. Its count includes its share of the bonds, so a formally empty shell has one too.", "Energies are from the Fermi level, and states are counted down to −12 eV, or −17 for Ba 5p, As 4s and As 4p. A shell may have gaps between its marks, so its centre is a mean and needn't be a level. Weight in a distant band can pull a mark far out, and the centre too.", "Densities of states are of both spins, and are converged to about 5%, except beside narrow peaks and in dips. Those at the Fermi level are averaged over about 0.1 eV, so beside a steep edge they take in its tail.", "The rest of the states lies in shells that aren't named, such as most elements' outer s, or in no orbital, as between the atoms. Most metals' empty p shells aren't projected on, so their neighbours' counts and shares take in part of that weight.", "The empty d shell of Ba is projected on for the shares, and not for the counts.", "The d shell of Ba is wide enough to take in part of the neighbours' states, so its weight at the Fermi level can be too high.", "These states are calculated without spin–orbit coupling, which would split Ba 5p.", "The remaining notes are on the crystal's structure and ground state.", "r²SCAN puts the magnetic metals Cr, Fe and Co too low in energy beside many of their compounds, so one that has been made can seem unstable, most of all where that element is among its competing phases.", "r²SCAN can give a metal moments that are too large, or that the real one lacks, and can choose the wrong order."], "caution": "The crystal's structure or ground state is in some doubt; see the notes after the results.", "structure": {"cell": {"a": 4.113, "c": 12.673}, "sites": [["Ba", "2a", 0, 0, 0], ["Fe", "2c", 0, 0.5, 0.25], ["Rh", "2d", 0, 0.5, 0.75], ["As", "4e", 0, 0, 0.3526]], "relaxed_in": "r²SCAN", "starting_structure": "a calculated one, made by putting other elements into a structure from the Materials Project or the Crystallography Open Database and relaxing it with the learned potential PET-OMat"}, "values": {"filled_shells": {"Ba 5p": {"electrons_per_atom": 6.0, "centre_eV": -14.13, "lower_mark_eV": -14.5, "upper_mark_eV": -13.3}, "Fe 3d": {"electrons_per_atom": 6.7, "centre_eV": -3.03, "lower_mark_eV": -4.9, "upper_mark_eV": -0.8}, "Rh 4d": {"electrons_per_atom": 8.4, "centre_eV": -3.0, "lower_mark_eV": -5.1, "upper_mark_eV": -1.0}, "As 4s": {"electrons_per_atom": 1.7, "centre_eV": -11.69, "lower_mark_eV": -12.6, "upper_mark_eV": -7.6}, "As 4p": {"electrons_per_atom": 4.0, "centre_eV": -3.79, "lower_mark_eV": -5.5, "upper_mark_eV": -1.2}}, "states_at_the_fermi_level_per_eV_per_atom": 0.72, "mean_states_per_eV_per_atom_in_ranges_from_the_fermi_level": {"−1.5 to 0 eV": 0.62, "−0.3 to 0 eV": 0.59, "0 to 0.3 eV": 0.84, "0 to 1.5 eV": 0.75}, "shares_at_the_fermi_level_percent": {"Fe 3d": 34, "Rh 4d": 26, "As 4p": 21, "Ba 5d": 11, "As 4s": 1, "the rest": 6}, "states_at_the_fermi_level_per_eV_per_atom_of_its_element": {"Ba 5d": 0.4, "Fe 3d": 1.24, "Rh 4d": 0.95, "As 4s": 0.024, "As 4p": 0.38}}, "ground_state": {"method": "r²SCAN", "program": "our DFT code", "energy_above_hull_meV_per_atom": 39, "magnetic_order": "antiferromagnetic"}, "notes_on_the_results": {"notes": ["Within 1.5 eV of the Fermi level the density of states, per eV and atom and averaged over about 0.1 eV, is highest (1.29) at −1.05 eV. It stays above half of that from −1.23 to −0.78 eV. Within 1.5 eV of the Fermi level it is lowest (0.11) at −0.45 eV.", "The remaining notes are on the crystal's structure and ground state.", "In its magnetic order, a distortion strains the crystal by up to 0.7%, which is averaged out in the structure that is given."]}, "run_times": {"this_property": ["Our DFT code, r²SCAN single point with density of states, 2 runs (10 atoms, 294 k-points, 1,859-point k-mesh for the density of states, spin-polarised): 2.1 to 3.1 min each on 16 vCPUs (AMD EPYC).", "Of these, the runs added for the analysis of the shells (methods run: r²SCAN) used 50 vCPU-minutes.", "Of these, the runs added for the analysis of the Fermi level (methods run: r²SCAN) used 34 vCPU-minutes.", "A calculation may also rest on runs that weren't added for it."]}}